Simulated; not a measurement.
{"formula": "Ba6Bi2Te3O18", "space_group": "Immm", "property": "spin–orbit splittings at the band edges", "method": {"name": "r²SCAN with spin–orbit coupling", "program": "dft", "known_error": "In our tests on 11 semiconductors with no atom heavier than tellurium, r²SCAN's split-off energies were typically 5% under the measured ones (in Carrier and Wei, arXiv:cond-mat/0403409), while its gaps are usually too narrow, and its spin splittings have had only one test against measurement (Sakano et al., arXiv:1205.3005)."}, "notes": ["The bands, and so the gap, were made self-consistent with spin–orbit coupling, with no atom moved.", "The crystal has an inversion, which with time reversal keeps every level twofold, so no band's spins are split.", "Coordinates of k are in the reciprocal axes of the conventional cell.", "The remaining notes are on the crystal's structure and ground state.", "With spin–orbit coupling a gap in r²SCAN is usually too narrow, so it needn't be nearer the real one than the gap without."], "values": {"r²SCAN_gap_without_the_coupling_eV": 2.6, "r²SCAN_gap_with_the_coupling_eV": 2.3, "valence_top_at": "near k = (0.35, 0, 0.02)", "conduction_bottom_at": "near k = (0, 0.33, 1)", "valence_spin_splitting_meV": 0, "valence_spin_splitting_coefficient_α_eV_Å": 0, "conduction_spin_splitting_meV": 0, "conduction_spin_splitting_coefficient_α_eV_Å": 0}, "structure": {"cell": {"a": 6.003, "b": 8.519, "c": 18.053}, "sites": [["Ba", "4g", 0, 0.2776, 0], ["Ba", "8l", 0, 0.2329, 0.3467], ["Bi", "4i", 0, 0, 0.1664], ["Te", "2b", 0, 0.5, 0.5], ["Te", "4j", 0.5, 0, 0.3314], ["O", "4h", 0, 0.278, 0.5], ["O", "8l", 0, 0.2699, 0.1685], ["O", "8m", 0.2699, 0, 0.0771], ["O", "8m", 0.2713, 0, 0.2555], ["O", "8m", 0.275, 0, 0.4058]], "relaxed_in": "r²SCAN", "starting_structure": "a calculated one from the Materials Project"}, "ground_state": {"method": "r²SCAN", "program": "dft", "energy_above_hull_meV_per_atom": 0, "magnetic_order": "none"}, "notes_on_the_results": {"notes": ["Without the coupling, neither edge is a threefold level that lies clear of the other bands, so no split-off energy is given.", "The remaining notes are on the crystal's structure and ground state.", "Without spin–orbit coupling, a wide gap in r²SCAN of an oxide of Bi is typically within about 10% of the measured edge of absorption."]}, "run_times": {"this_property": ["r²SCAN+SOC single point with band energies (29 atoms, 24 k-points, with a search for the band edges over many further k-points): 43 s on 16 vCPUs (AMD EPYC)."]}}